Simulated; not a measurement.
{"formula": "BaWN3", "space_group": "P1", "property": "refractive index and optical absorption", "method": {"name": "r²SCAN by independent particles, moved to HSE06's gap, without excitons, local fields, phonons or spin–orbit coupling", "program": "dft", "known_error": "In our tests on 54 crystals with direct gaps over 1.2 eV, it missed the refractive index measured below the gap by 3% on average, while Abbe numbers were about a quarter too high, and absorption near the edge was often only half the measured."}, "notes": ["If p, d or f levels of W form a band edge, spin–orbit coupling mixes them, which can brighten a weak or forbidden transition, though not one that parity forbids, and can shrink the spread between polarisations.", "The onsets share the error of HSE06's gap. In our tests on 150 semiconductors to which it gave 1 to 4 eV, HSE06 missed the measured gap by 0.3 eV on average, and was up to about 1 eV too narrow in ionic ones.", "Coordinates of k are in the reciprocal axes of the conventional cell.", "The remaining notes are on the crystal's structure and ground state.", "The gap in r²SCAN is typically 20 to 30% too narrow, by our tests.", "With spin–orbit coupling a gap in r²SCAN is usually too narrow, so it needn't be nearer the real one than the gap without."], "caution": "Some of these results are doubtful; see the notes after them.", "values": {"refractive_index_at_long_wavelengths": 2.65, "electronic_permittivity": 7.04, "refractive_index_at_589_nm": 2.95, "refractive_index_at_589_nm_by_polarisation": {"at 22° from c": 2.7, "at 20° from b": 2.85, "at 13° from a": 3.27}, "birefringence_at_long_wavelengths": 0.398, "birefringence_at_589_nm": 0.564, "abbe_number": null, "onset_of_direct_absorption_at_1_per_μm_eV": 2.59, "onset_above_band_gap_eV": 0.46, "onset_of_direct_absorption_at_10_per_μm_eV": 2.76, "direct_absorption_at_589_nm_per_μm": 0, "efficiency_of_an_ideal_solar_cell_0.5_μm_thick_by_direct_absorption_percent": 8.7}, "structure": {"cell": {"a": 4.296, "b": 6.08, "c": 6.495, "alpha": 88.33, "beta": 89.79, "gamma": 88.25}, "sites": [["Ba", "1a", 0, 0, 0], ["Ba", "1a", 0.0199, 0.418, 0.3983], ["W", "1a", 0.5097, 0.4783, 0.8253], ["W", "1a", 0.5516, 0.966, 0.525], ["N", "1a", 0.1718, 0.5492, 0.0148], ["N", "1a", 0.4641, 0.1947, 0.7325], ["N", "1a", 0.481, 0.6447, 0.5843], ["N", "1a", 0.4951, 0.0842, 0.2688], ["N", "1a", 0.8737, 0.5252, 0.9599], ["N", "1a", 0.969, 0.9548, 0.5532]], "relaxed_in": "r²SCAN", "starting_structure": "a calculated one from the Alexandria database"}, "ground_state": {"method": "r²SCAN", "program": "dft", "energy_above_hull_meV_per_atom": 79, "magnetic_order": "none"}, "notes_on_the_results": {"notes": ["Every transition is moved up by 0.67 eV, which makes the least direct gap 2.55 eV, as in HSE06. The band gap in HSE06 is 2.13 eV, and without phonons nothing is absorbed between the two.", "The transition across r²SCAN's least direct gap, at a point near k = (0.38, 0.15, −0.48), is weak: its Kane energy 2|p|²/m is 0.04 eV, as a mean over polarisations. The first transition at that point whose mean Kane energy is 1 eV or more lies 1.51 eV higher.", "Some polarisation reaches 1 per μm at 2.57 eV, and at 2.69 eV all of them do, a spread of 0.11 eV. The first polarisation lies at 35° from a and the last at 40° from c, 72° apart.", "Up to 10 eV, the mean ε₂, smoothed by 0.1 eV, has peaks of 8.2 at 3.2 eV, 6.7 at 3.8 eV and 8.8 at 4.5 eV.", "The mean index rises by 0.4285 from 656 to 486 nm, for an Abbe number of 4.6, which doesn't count, since the crystal absorbs at or near those wavelengths.", "Sunlight (AM1.5G) offers 11.9 mA/cm² above the band gap of 2.13 eV, of which a film 500 nm thick on a mirror, with no reflection at its front, absorbs 5.2 by direct transitions. With only the radiative loss of a perfect absorber with that gap, a film's efficiency would be 8.7%. With so indirect a gap a real film also absorbs with a phonon's help, as silicon does, and could be far more efficient.", "Spin–orbit coupling, which is left out, narrows the least direct gap by 0.10 eV, and may move the onsets by as much.", "The remaining notes are on the crystal's structure and ground state.", "Another structure of this formula, one from the Materials Project in space group P2_1/c, lies 42 meV per atom below the crystal."]}, "run_times": {"this_property": ["HSE06 single point with band energies (10 atoms, 96 k-points, bands at 8 k-points): 42 s on 16 vCPUs (Intel Xeon).", "r²SCAN single point with independent-particle optics (10 atoms, 112 k-points, 94 bands, k·p interpolation between the k-points): 2.0 min on 4 vCPUs (Intel Xeon).", "r²SCAN single point with independent-particle optics (10 atoms, 112 k-points, 1 k-point for the optics, 36 empty bands): 26 s on 4 vCPUs (Intel Xeon).", "Together these used 21 vCPU-minutes."]}}